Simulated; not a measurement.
{"material": "amorphous SiO₂/largely crystalline HfO₂ with an oxide layer of 50% Ce and 50% Yb, at 3.6×10¹⁴ cations/cm²", "family": "thinner and thicker dipole layers between amorphous silica and largely crystalline hafnia", "design": {"dopant": "Ce", "codopant": "Yb", "share": 50, "cations": 4}, "added_cations_1e14_per_cm2": {"Ce": 1.81, "Yb": 1.81}, "method": "Learned potentials made this structure. NEP89 quenched the two films, and PET-MAD relaxed them, and then, with every mass set to 25 u, melted the middle of the stack at 5000 K, held it at 3200 K for 4.5 ps, cooled it to 1400 K in 9 ps and then to 100 K, and relaxed it. r²SCAN in VASP at 420 eV (PAW, Γ point, dipole correction) then relaxed it for up to 12 steps, towards 0.12 eV/Å. Atoms tagged 0 stayed where the potentials put them, and those tagged 2 moved as one body. A threshold shift is the vacuum step of a blank, which is the same stack with a layer of HfO₂, less this stack's. The learned potential is poor for open 4f shells, so it melted Lu in place of Yb, and only the DFT relaxation tells the two apart. There Yb is trivalent, with its 4f electrons held in the core, so their levels are left out of the gap. Our DFT code has no PAW file of Eu, Gd or Yb with 4f in the core, so VASP calculated these cells. The undoped ones are our DFT code's. The blank's layer has as many cations as this one. What HSE06 adds to the blank is taken from a blank with eight. No cell was tested for whether bonds still join the silica to the hafnia.", "check_against_measurements": "At this dose the method failed its check. With La, Al and Y, mean shifts from the blank were 0.165 V off, where predicting no shift gives 0.166, though the three came out in the measured order. From the stack with no layer, which wasn't the check's zero, they were 0.05 V off. The measured values were interpolated or scaled from other doses, and the other elements and quantities are unchecked at this one. No measured shift was compared for Ce. No measured shift was compared for Yb.", "limits": "There is no silicon channel, gate metal or fixed charge, and the layer was put at the interface by hand. The potentials have no explicit long-range electrostatics. PET-MAD's energies favour large dipoles more than r²SCAN's do, so it probably exaggerates differences between layers. The slab's free faces can set its gap. The melt's height is fixed by an assumed volume for each oxide, which the added thickness mostly repeats.", "note": "This is one small glass. Its step scatters from glass to glass by 0.6 to 1.2 V, depending on the layer, so only the mean of many is a prediction. A state's shares are of its weight inside VASP's PAW spheres, and another division would give other shares.", "zero_of_the_shifts": "The blank only adds HfO₂ to HfO₂, which should shift nothing, yet its vacuum step lies 0.21 ± 0.05 V from that of the stack with no layer, for an unknown cause. So the zero of these shifts is unsure by about that much, and those from the blank were mostly more negative than the measured ones.", "threshold_shift_of_all_cells_V": {"mean": -0.228, "standard_error": 0.074, "cells": 122, "mean_from_the_stack_with_no_layer": -0.015}, "left_out_of_the_mean_because": "the gap was under 0.2 eV", "r2SCAN": {"vacuum_step_hafnia_less_silica_eV": -0.186, "slab_gap_eV": 0.041, "highest_filled_state_shares": {"Si": 0.0, "O": 0.92, "Hf": 0.08, "Ce": 0.0, "Yb": 0.0}, "lowest_empty_state_shares": {"Si": 0.0, "O": 0.01, "Hf": 0.0, "Ce": 0.99, "Yb": 0.0}, "threshold_shift_V": -1.982, "largest_force_left_eV_per_angstrom": 0.65, "dopants": {"Ce": {"effective_coordination_number": 3.93, "oxygen_bond_angstrom": 2.196, "share_of_its_oxygens_on_Si": 1.0, "share_of_its_oxygens_on_Hf": 0.0}, "Yb": {"effective_coordination_number": 4.7, "oxygen_bond_angstrom": 2.154, "share_of_its_oxygens_on_Si": 0.8, "share_of_its_oxygens_on_Hf": 0.5}}, "Si_O_Si_bridges": 39, "oxygens_on_one_Si": 18, "O_O_bonds": 0}, "structure_from_the_learned_potentials": {"cell_angstrom": [10.5, 10.5, 28.0], "elements": "Si Si O O Si O Si O Si Si O O O O O O Si O O Si O O Si O O O O O Si O O O O Si O O Si Si O O Si O Si Si O O Si Si O O O O O O Si O O O O O O O Si O O Si O Si Si O O Si O O O O O O Hf O Hf O O O Hf O O O O O O O Hf O O Hf O O O Hf O Hf Hf Hf Hf O Hf O Hf Hf O Hf O O O O O Hf O O Hf Hf O O Hf Hf O O O O O O O O O Hf Hf O O O Hf O Hf Hf O O O O Ce O Yb O Ce O Yb", "tags": "01010000111000011101111001001111111001100001110001010110001110011110111022211112211121111122122211112122122121122121211221212111121112221121111211111111111", "positions_angstrom": [[4.026, 0.804, 6.076], [5.235, 3.413, 13.938], [7.85, 9.579, 5.23], [6.851, 7.147, 9.922], [6.425, 9.243, 5.988], [7.815, 1.216, 8.444], [9.622, 6.257, 5.905], [5.628, 2.714, 8.723], [3.07, 6.95, 9.528], [2.496, 2.644, 10.479], [9.33, 4.129, 12.132], [0.784, 2.546, 5.385], [5.471, 4.987, 5.436], [0.204, 5.222, 5.205], [9.85, 6.064, 7.524], [4.413, 6.998, 8.574], [6.9, 2.073, 9.509], [1.316, 0.041, 9.658], [6.724, 6.075, 7.497], [5.913, 6.46, 8.842], [10.306, 5.082, 9.898], [3.619, 3.787, 10.263], [0.206, 4.592, 11.43], [9.876, 7.841, 5.558], [8.093, 5.905, 5.396], [2.654, 8.52, 9.554], [2.8, 4.302, 5.324], [1.184, 4.244, 7.398], [6.076, 8.781, 13.557], [6.319, 1.036, 10.63], [1.83, 6.152, 8.833], [2.418, 2.1, 8.969], [5.28, 2.279, 12.75], [4.662, 3.945, 9.031], [5.69, 5.04, 9.669], [3.598, 0.368, 7.609], [8.024, 10.09, 8.353], [0.898, 6.078, 14.068], [4.618, 8.507, 14.252], [4.524, 2.376, 5.92], [1.084, 0.961, 5.688], [5.212, 10.276, 5.604], [9.383, 9.387, 5.8], [9.178, 8.683, 10.999], [3.857, 3.127, 14.749], [2.882, 1.501, 11.538], [1.238, 4.073, 5.786], [2.177, 0.593, 8.398], [4.113, 4.438, 7.577], [5.804, 10.126, 12.695], [6.049, 7.687, 5.589], [3.412, 6.566, 11.045], [2.629, 0.649, 5.208], [8.353, 9.479, 9.818], [6.244, 1.106, 12.259], [6.734, 9.429, 7.59], [9.28, 9.691, 7.405], [1.032, 0.646, 7.276], [7.874, 3.073, 10.292], [1.074, 3.252, 11.001], [2.406, 6.714, 14.386], [10.432, 10.447, 5.107], [4.257, 4.004, 6.02], [8.709, 7.233, 11.592], [3.887, 10.022, 18.89], [1.512, 9.162, 10.473], [3.236, 4.876, 16.623], [0.467, 5.274, 8.418], [2.039, 0.586, 12.601], [6.167, 7.408, 12.673], [1.94, 9.555, 11.983], [6.55, 6.152, 5.903], [5.467, 9.816, 22.081], [7.933, 8.396, 20.739], [2.918, 9.939, 22.194], [0.756, 6.658, 17.803], [9.399, 2.533, 17.725], [0.256, 1.24, 20.248], [2.765, 2.86, 16.384], [10.44, 9.967, 22.238], [9.769, 1.393, 21.885], [10.294, 7.209, 14.003], [0.154, 8.117, 20.158], [5.418, 10.433, 16.29], [9.536, 4.73, 21.752], [0.796, 5.228, 15.493], [5.289, 4.867, 13.166], [6.225, 7.87, 16.958], [2.817, 0.448, 13.971], [8.679, 4.692, 16.532], [3.029, 6.597, 22.122], [7.957, 4.545, 20.568], [4.882, 1.071, 18.133], [0.532, 3.056, 22.031], [8.402, 6.422, 22.212], [6.689, 10.001, 20.512], [1.551, 3.36, 18.388], [3.574, 6.669, 18.31], [0.802, 2.521, 16.081], [10.026, 8.307, 18.174], [5.497, 1.34, 20.276], [4.652, 8.403, 18.162], [4.172, 8.279, 21.633], [1.862, 3.052, 20.506], [7.368, 9.684, 16.687], [2.685, 8.306, 20.219], [1.574, 10.002, 20.588], [8.359, 6.819, 18.827], [4.224, 1.093, 21.885], [7.717, 2.736, 16.421], [8.828, 8.015, 16.44], [9.594, 8.072, 21.79], [0.342, 6.482, 22.094], [5.47, 8.004, 19.984], [2.762, 4.844, 20.278], [8.414, 0.858, 15.913], [5.75, 1.783, 22.893], [4.477, 4.838, 18.3], [4.041, 2.914, 18.124], [8.62, 3.002, 22.594], [6.898, 6.371, 20.695], [3.662, 9.975, 15.426], [8.008, 0.912, 21.164], [6.133, 5.138, 17.402], [4.292, 4.98, 21.787], [7.663, 6.371, 17.084], [8.908, 10.007, 18.042], [0.162, 8.308, 10.426], [5.386, 5.038, 20.104], [3.448, 3.057, 21.956], [3.17, 0.957, 16.756], [0.233, 4.897, 20.138], [3.134, 8.456, 16.58], [5.52, 6.809, 22.069], [2.702, 1.188, 20.364], [1.655, 6.506, 20.524], [0.063, 4.066, 17.267], [6.386, 9.969, 18.527], [5.98, 4.335, 22.573], [6.565, 2.119, 17.768], [2.3, 6.598, 16.539], [7.321, 9.038, 14.564], [10.381, 0.726, 17.144], [6.809, 2.85, 21.654], [7.715, 1.466, 12.879], [0.884, 9.85, 18.43], [0.295, 9.982, 15.71], [9.277, 9.75, 12.207], [7.311, 5.738, 11.512], [1.064, 5.376, 12.57], [9.533, 9.076, 14.299], [6.517, 3.24, 14.909], [9.331, 1.788, 11.697], [0.56, 1.217, 12.794], [4.092, 6.608, 12.987]]}, "structure_after_r2SCAN": {"cell_angstrom": [10.5, 10.5, 28.0], "elements": "Si Si O O Si O Si O Si Si O O O O O O Si O O Si O O Si O O O O O Si O O O O Si O O Si Si O O Si O Si Si O O Si Si O O O O O O Si O O O O O O O Si O O Si O Si Si O O Si O O O O O O Hf O Hf O O O Hf O O O O O O O Hf O O Hf O O O Hf O Hf Hf Hf Hf O Hf O Hf Hf O Hf O O O O O Hf O O Hf Hf O O Hf Hf O O O O O O O O O Hf Hf O O O Hf O Hf Hf O O O O Ce O Yb O Ce O Yb", "tags": "01010000111000011101111001001111111001100001110001010110001110011110111022211112211121111122122211112122122121122121211221212111121112221121111211111111111", "positions_angstrom": [[4.026, 0.804, 6.076], [5.207, 3.273, 13.798], [7.85, 9.579, 5.23], [6.862, 7.138, 9.909], [6.425, 9.243, 5.988], [7.815, 1.216, 8.444], [9.622, 6.257, 5.905], [5.628, 2.714, 8.723], [3.072, 6.936, 9.51], [2.482, 2.626, 10.449], [9.322, 4.074, 12.12], [0.784, 2.546, 5.385], [5.471, 4.987, 5.436], [0.204, 5.222, 5.205], [9.85, 6.064, 7.524], [4.414, 7.0, 8.558], [6.868, 2.032, 9.496], [1.309, 0.011, 9.639], [6.724, 6.075, 7.497], [5.911, 6.467, 8.832], [10.287, 5.033, 9.877], [3.618, 3.756, 10.258], [0.188, 4.545, 11.401], [9.876, 7.841, 5.558], [8.093, 5.905, 5.396], [2.664, 8.497, 9.575], [2.8, 4.302, 5.324], [1.184, 4.244, 7.398], [5.999, 8.68, 13.428], [6.224, 0.947, 10.504], [1.818, 6.152, 8.828], [2.373, 2.115, 8.933], [5.167, 2.076, 12.67], [4.657, 3.938, 9.028], [5.681, 5.044, 9.65], [3.598, 0.368, 7.609], [8.024, 10.09, 8.353], [0.881, 6.106, 13.975], [4.514, 8.415, 14.066], [4.524, 2.376, 5.92], [1.084, 0.961, 5.688], [5.212, 10.276, 5.604], [9.383, 9.387, 5.8], [9.169, 8.659, 10.976], [3.839, 3.11, 14.642], [2.854, 1.432, 11.445], [1.238, 4.073, 5.786], [2.177, 0.593, 8.398], [4.113, 4.438, 7.577], [5.733, 9.921, 12.434], [6.049, 7.687, 5.589], [3.432, 6.488, 11.001], [2.629, 0.649, 5.208], [8.342, 9.47, 9.812], [6.14, 0.936, 12.124], [6.734, 9.429, 7.59], [9.28, 9.691, 7.405], [1.032, 0.646, 7.276], [7.82, 3.0, 10.351], [1.066, 3.218, 10.999], [2.445, 6.592, 14.3], [10.432, 10.447, 5.107], [4.257, 4.004, 6.02], [8.673, 7.235, 11.608], [3.902, 9.868, 18.67], [1.486, 9.127, 10.448], [3.008, 4.7, 16.531], [0.467, 5.274, 8.418], [2.02, 0.555, 12.538], [6.171, 7.232, 12.674], [1.887, 9.517, 11.965], [6.55, 6.152, 5.903], [5.463, 9.667, 21.76], [7.928, 8.248, 20.418], [2.913, 9.791, 21.874], [0.746, 6.567, 17.701], [9.309, 2.479, 17.602], [0.234, 1.091, 19.914], [2.63, 2.718, 16.216], [10.436, 9.819, 21.917], [9.764, 1.244, 21.564], [10.425, 7.367, 13.834], [0.149, 7.983, 19.868], [5.309, 10.289, 16.069], [9.532, 4.582, 21.431], [0.661, 5.283, 15.38], [5.307, 4.712, 12.982], [6.225, 7.788, 16.659], [2.817, 0.484, 13.888], [8.658, 4.579, 16.292], [3.024, 6.448, 21.801], [7.953, 4.396, 20.247], [4.811, 0.961, 17.91], [0.528, 2.907, 21.71], [8.397, 6.274, 21.892], [6.684, 9.852, 20.191], [1.468, 3.018, 18.127], [3.636, 6.528, 18.034], [0.663, 2.528, 15.861], [9.996, 8.247, 17.931], [5.492, 1.192, 19.955], [4.669, 8.286, 17.887], [4.168, 8.13, 21.312], [1.858, 2.903, 20.185], [7.314, 9.642, 16.466], [2.68, 8.158, 19.898], [1.569, 9.854, 20.267], [8.25, 6.661, 18.519], [4.22, 0.944, 21.564], [7.738, 2.629, 16.189], [8.817, 7.974, 16.193], [9.59, 7.923, 21.469], [0.337, 6.334, 21.773], [5.483, 7.861, 19.684], [2.758, 4.696, 19.957], [8.454, 0.756, 15.702], [5.745, 1.634, 22.572], [4.51, 4.7, 17.983], [3.988, 2.802, 17.907], [8.615, 2.854, 22.273], [6.894, 6.222, 20.374], [3.548, 9.87, 15.292], [8.003, 0.764, 20.843], [6.082, 5.056, 16.965], [4.287, 4.831, 21.466], [7.642, 6.283, 16.75], [8.873, 9.93, 17.842], [0.139, 8.267, 10.375], [5.39, 4.882, 19.779], [3.444, 2.908, 21.635], [3.065, 0.829, 16.607], [0.199, 4.732, 19.752], [3.074, 8.338, 16.423], [5.516, 6.66, 21.748], [2.698, 1.04, 20.043], [1.651, 6.358, 20.203], [-0.023, 4.022, 17.191], [6.34, 9.844, 18.24], [5.976, 4.187, 22.252], [6.482, 1.96, 17.405], [2.259, 6.499, 16.426], [7.244, 9.033, 14.382], [10.365, 0.704, 17.058], [6.805, 2.701, 21.333], [7.613, 1.299, 12.74], [0.867, 9.714, 18.201], [0.362, 9.973, 15.615], [9.328, 9.754, 12.151], [7.304, 5.671, 11.474], [1.037, 5.376, 12.495], [9.489, 9.145, 14.275], [6.553, 3.112, 14.669], [9.303, 1.731, 11.743], [0.547, 1.206, 12.752], [4.096, 6.452, 12.917]]}, "run_times": ["melt and quench of 2 cells with the learned potential PET-MAD, 64 runs (155 atoms): 1,972 to 4,486 s each on 4 vCPUs (AMD EPYC, Intel Xeon).", "r²SCAN relaxation in VASP, 128 runs (155 atoms): 1,279 to 12,850 s each on 16 vCPUs (AMD EPYC, Intel Xeon).", "HSE06 single point in VASP, 4 runs (155 atoms): 1,274 to 2,523 s each on 16 vCPUs (AMD EPYC, Intel Xeon)."]}